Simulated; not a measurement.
{"formula": "Sc6Pd5Ge", "space_group": "Immm", "property": "plasma frequency and Fermi velocity", "method": {"name": "r²SCAN", "program": "The DFT code and BoltzTraP2 26.3.1", "known_error": "In our tests on 28 metals, its plasma frequencies missed the measured ones by 13% in the median and were mostly too high, most of all in the magnets Fe and FeSn, at 1.7 and 2.6 times the measured."}, "notes": ["BoltzTraP2 interpolated the bands from 2800 irreducible k-points. The sums over the Fermi surface are at 300 K, without spin–orbit coupling. The plasma frequency is Drude's, unscreened. All electrons are taken to have one mean free path λ, which isn't calculated. Correlations that make electrons heavier are left out."], "structure": {"cell": {"a": 4.664, "b": 6.614, "c": 14.029}, "sites": [["Sc", "4g", 0, 0.2475, 0], ["Sc", "8l", 0, 0.2508, 0.3326], ["Pd", "2b", 0, 0.5, 0.5], ["Pd", "4i", 0, 0, 0.1659], ["Pd", "4j", 0.5, 0, 0.3315], ["Ge", "2c", 0.5, 0.5, 0]], "relaxed_in": "r²SCAN", "starting_structure": "a calculated one from the Alexandria database"}, "values": {"plasma_frequency_eV": 4.38, "rms_fermi_velocity_1e5_m_per_s": 4.76, "resistivity_times_mean_free_path_1e-16_ohm_m2": 13.1, "lowest_plasma_frequency_eV": 4.07, "highest_plasma_frequency_eV": 4.66, "resistivity_times_mean_free_path_along_best_axis_1e-16_ohm_m2": 11.7, "resistivity_times_mean_free_path_along_worst_axis_1e-16_ohm_m2": 14.8}, "ground_state": {"method": "r²SCAN", "program": "dft", "energy_above_hull_meV_per_atom": 28, "magnetic_order": "none"}, "notes_on_the_results": {"notes": ["The plasma frequency is 4.66 eV along a, 4.37 along b and 4.07 along c, with a root mean square of 4.38. On their own k-mesh, these sums have 0.58 states per eV and atom at the Fermi level.", "The resistivity times λ is 11.7 × 10⁻¹⁶ Ω m² along a, 13.1 along b and 14.8 along c, with a harmonic mean of 13.1."]}, "run_times": {"this_property": ["r²SCAN single point with band energies, 12 runs (12 atoms, 192 k-points): from 10 s (bands at 65 k-points) to 40 s (bands at 933 k-points) on 16 vCPUs (AMD EPYC), summing to 5.6 min.", "BoltzTraP2, band interpolation and Boltzmann transport, 5 runs (12 atoms, 7 bands): from 4 s (65 irreducible k-points) to 60 s (2,800 irreducible k-points) on 4 vCPUs (AMD EPYC), summing to 85 s.", "Together these used 95 vCPU-minutes."]}}